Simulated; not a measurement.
{"step": "SiCH3* + H* → CH4* + Si*", "face": "Co(0001)", "about": "Part of a network of reactions for the thermal atomic layer deposition of Co on itself. The slab was cut from the crystal at rev-vdW-DF2's lattice (a = 2.478, c = 4.003 Å), and is 6.0 Å thick, with its lowest 50% of atoms held. It's a magnet in rev-vdW-DF2, with up to 1.7 μB on an atom, and the learned potentials that proposed its structures take no spin. In rev-vdW-DF2's tests of this slab with Cl, CO and an adatom, a finer k-mesh than the energies' moved an energy of adsorption by up to 0.02 eV (1.2%), a wider cell (where the site was the same) by 0.01 eV (0.7%), and more held layers by 0.02 eV (0.9%), where the percentages are of those energies' mean size. r²SCAN+rVV10 makes the clean slab a stronger magnet than rev-vdW-DF2 does (1.80 μB an atom against 1.67), and can stand apart on it: counted from CH₄ and H₂, it puts a C atom 0.67 eV higher, against at most 0.13 on the pure metals without spin.", "method": "Plane-wave PAW DFT in our DFT code. rev-vdW-DF2 made the structures and vibrations, from starts that learned potentials proposed, and r²SCAN+rVV10, optB88-vdW and RPBE are single points on those structures. optB88-vdW is close kin to rev-vdW-DF2, so their agreement shows little, and RPBE has no dispersion, so it binds large fragments too weakly. A star marks what is adsorbed. Each fragment is alone in its cell on a clean face, where a film that grows is crowded and rough. Energies are electronic, with no zero-point energy unless they say so. The slab is Co64, with its lowest 32 atoms held, in a cell of 0.85 nm² by 25 Å, with a dipole correction. Its k-mesh is 2×2 shifted for structures and 3×3 shifted for energies, which are extrapolated from a Gaussian smearing of 0.2 eV. Each energy had a search for lower electronic states. rev-vdW-DF2's also tested for a magnet, and the other methods have spin only where it found one. Wavenumbers are with the slab held still, so by the reduced mass the stretch of a bond to one of its atoms is too low, by up to about half where that atom is much the lighter. Reactants and products are each at their lowest found, and apart, from runs that aren't among those timed here. Atoms count as bonded within 1.22 times the sum of their covalent radii plus 0.1 Å, and hollows of different stacking aren't told apart.", "search": "The learned potential PET-MAD began 18 scans and 40 guesses with the bonds half made, and refined the lowest, which it also tried at 24 other places. Another learned potential climbed from 32 copies of the lowest tops. DFT tried 2 of the lowest paths, and a lower one may exist. Moves between sites and conformers are taken to be faster than the step. One calculator jumped between all these structures, which is the likely cause of any warning on its trajectory's energy.", "known_errors": ["Against 15 barriers of small molecules on Ru, Rh, Ir and NiAl, derived from measurements (three are those of functionals that match molecular beams, one of them RPBE), the mean absolute error was 0.41 eV (46% of the mean size) in rev-vdW-DF2, 0.50 (55%) in r²SCAN+rVV10, 0.35 (39%) in optB88-vdW and 0.16 (18%) in RPBE. On average rev-vdW-DF2 put the 7 from the gas 0.56 eV (77%) too low, the 5 splittings on the surface 0.29 eV (31%) too low and the 3 recombinations 0.28 eV (22%) too high. In rev-vdW-DF2, 29 differences between them of over 0.2 eV (0.87 on average) were 58% off, and 86% had the right sign. So rev-vdW-DF2 missed our pass mark (0.2 eV and 25%, with differences under 50% off and 85% right in sign). RPBE met it. Trends between faces are barely tested. No measured case had a halogen, a precursor or a large ligand, or was on Mo or a silicide.", "A random 162 steps were searched again on PET-MAD alone, about three times as hard and from another seed. In rev-vdW-DF2 its top was over 0.1 eV lower (about 14% of a typical barrier) in 24, and that much higher in 11. Only 10 of the lower ones were converged saddles that lead to the products, and those were at most 0.5 eV lower.", "As a test of the program alone, VASP made r²SCAN+rVV10 single points on the same structures for 1099 steps of smaller fragments without spin. Its barriers differed from our DFT code's by a mean 0.004 eV (0.6% of their mean size), and by at most 0.03."], "outcome": "The top is a saddle that was converged on DFT's forces, with a negative curvature along its mode. DFT relaxations from its two sides gave the structures before and after it. Those could stop at 0.05 eV/Å, so either may be a shelf and no true minimum.", "top_above_the_reactants_eV": {"rev-vdW-DF2": 2.2, "r²SCAN+rVV10": 2.32, "optB88-vdW": 2.22, "RPBE": 2.21, "range": "0.12 eV, 5% of their mean size (0.12 eV without RPBE)"}, "reaction_energy_eV": {"rev-vdW-DF2": 0.76, "r²SCAN+rVV10": 0.96, "optB88-vdW": 0.67, "RPBE": 0.66, "range": "0.30 eV, 39% of their mean size (0.29 eV without RPBE)", "signs": "agree"}, "rates": {"about": "By transition-state theory, at kT/h over the highest in free energy of the top and the two sides, with no tunnelling, diffusion or count of equivalent paths. Where two fragments meet, a constant is per site, and is to be multiplied by both coverages. The adsorbate's atoms vibrate harmonically on a rigid slab, with imaginary modes and those under 50 cm⁻¹ raised to that, which understates the entropy of what is loosely bound.", "°C": [200, 300, 400], "forward": {"rev-vdW-DF2_zero_point_change_to_the_top_eV": -0.06, "rev-vdW-DF2_prefactor_over_the_top_at_300_°C_per_s": "7.9e+12", "log10_rate_constant_per_s": {"rev-vdW-DF2": [-9.9, -5.9, -3.0], "r²SCAN+rVV10": [-11.3, -7.0, -4.0], "optB88-vdW": [-10.1, -6.0, -3.2], "RPBE": [-10.1, -6.0, -3.1], "range": [1.4, 1.1, 1.0], "range_without_RPBE": [1.4, 1.1, 1.0]}}, "backward": {"rev-vdW-DF2_zero_point_change_to_the_top_eV": -0.13, "rev-vdW-DF2_prefactor_over_the_top_at_300_°C_per_s": "3.1e+10", "log10_rate_constant_per_s": {"rev-vdW-DF2": [-3.4, -1.0, 0.7], "r²SCAN+rVV10": [-2.7, -0.4, 1.2], "optB88-vdW": [-4.6, -2.0, -0.1], "RPBE": [-4.6, -2.0, -0.1], "range": [1.9, 1.6, 1.3], "range_without_RPBE": [1.9, 1.6, 1.3]}}}, "in_rev-vdW-DF2": {"apart": {"SiCH3*": "Si to 3 Co", "H*": "H to 3 Co", "CH4*": "no bond to the slab", "Si*": "Si to 3 Co"}, "along_the_path": {"before": {"eV_against_the_top_on_the_structures_mesh": -2.2, "parting_C1–Si5_Å": 1.87, "forming_C1–H6_Å": 3.85, "bonded": "Si to 3 Co; H to 3 Co"}, "top": {"eV_against_the_top_on_the_structures_mesh": 0.0, "parting_C1–Si5_Å": 2.19, "forming_C1–H6_Å": 1.41, "bonded": "Si to 3 Co"}, "after": {"eV_against_the_top_on_the_structures_mesh": -1.42, "parting_C1–Si5_Å": 4.42, "forming_C1–H6_Å": 1.1, "bonded": "Si to 3 Co"}}, "at_the_top": {"bonds_to_the_slab_Å": {"Si5–Co(s)": [2.23, 2.24, 2.32]}, "own_bonds_Å": {"C1–H2": 1.1, "C1–H3": 1.1, "C1–H4": 1.1, "C1–Si5": 2.19, "Si5–H6": 1.74}, "bader_charge_e": 0.38, "bader_charges_e": {"C1": -0.37, "H2": 0.05, "H3": 0.06, "H4": 0.05, "Si5": 0.64, "H6": -0.07}, "work_function_eV": {"clean": 5.21, "with_it": 4.34}, "d_band_centre_of_the_bonded_atoms_when_clean_eV": -1.39, "moment_of_the_cell_μB": {"clean": 106.89, "with_it": 105.35}, "largest_move_of_a_slab_atom_Å": 0.08, "wavenumbers_cm-1": "1274i 74 114 125 170 199 270 434 460 818 890 1117 1312 1391 1515 2916 3001 3066", "structure_Å": "C1 0.00 0.00 3.29; H2 -0.91 -0.37 3.78; H3 -0.05 1.10 3.27; H4 0.92 -0.30 3.80; Si5 0.05 -1.53 1.72; H6 0.01 0.20 1.89; Co(s) -1.25 -2.19 0.03; Co(s) 1.36 -2.19 0.03; Co(s) 0.06 0.03 0.01"}}, "run_times": ["a search for a fragment's poses with the learned potential PET-MAD (69 atoms): 149 s on 16 vCPUs (AMD EPYC).", "a search for a step's saddles with the learned potential PET-MAD (70 atoms): 2,322 s on 16 vCPUs (AMD EPYC).", "rev-vdW-DF2 search for a saddle and its ends in our DFT code, with the learned potential PET-MAD choosing the steps, 2 runs (70 atoms): 1,515 to 2,351 s each on 16 vCPUs (AMD EPYC).", "rev-vdW-DF2 relaxation of a slab in our DFT code (64 atoms): 82 s on 16 vCPUs (Intel Xeon).", "rev-vdW-DF2 single point on a slab in our DFT code, with a search for lower electronic states, 3 runs (64 to 70 atoms): 125 to 431 s each on 16 vCPUs (AMD EPYC, Intel Xeon).", "r²SCAN+rVV10 single point on a slab in our DFT code, with a search for lower electronic states, 2 runs (64 to 70 atoms): 301 to 324 s each on 16 vCPUs (AMD EPYC).", "optB88-vdW single point on a slab in our DFT code, with a search for lower electronic states, 2 runs (64 to 70 atoms): 136 to 941 s each on 16 vCPUs (AMD EPYC, Intel Xeon).", "RPBE single point on a slab in our DFT code, with a search for lower electronic states, 2 runs (64 to 70 atoms): 103 to 165 s each on 16 vCPUs (AMD EPYC, Intel Xeon).", "searches for saddles and their ends with a learned potential, and not DFT (70 atoms): 23 s on one shared H100.", "rev-vdW-DF2 force constants of an adsorbate by finite differences in our DFT code (70 atoms): 1,518 s on 16 vCPUs (Intel Xeon)."]}